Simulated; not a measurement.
{"formula": "SrCo3Ga2", "space_group": "P6/mmm", "property": "orbital make-up of the electronic states", "method": {"name": "r²SCAN, with Löwdin's projections of the states", "program": "our DFT code", "known_error": "In our tests on 61 crystals, our DFT code and VASP agreed within 0.05 eV on a centre and 1 point on a share nine times in ten, but another choice of orbitals often changes a share by 10 to 60% of itself, and typically moves a centre by 0.1 eV, or by 0.3 for an early metal's d and 0.7 for a metal's p."}, "notes": ["Our DFT code projects the states on free atoms' orbitals, made orthogonal by Löwdin's method, and our own script averages over energy, so counts and shares are approximate.", "A shell's centre is the mean energy of the middle 80% of its filled states, over all its element's atoms, and its marks are the means around their 10% and 90% points. Its count includes its share of the bonds, so a formally empty shell has one too.", "Energies are from the Fermi level, and states are counted down to −12 eV, or −17 for Ga 4s and Ga 4p. A shell may have gaps between its marks, so its centre is a mean and needn't be a level. Weight in a distant band can pull a mark far out, and the centre too.", "Densities of states are of both spins, and are converged to about 5%, except beside narrow peaks and in dips. Those at the Fermi level are averaged over about 0.1 eV, so beside a steep edge they take in its tail.", "The rest of the states lies in shells that aren't named, such as most elements' outer s, or in no orbital, as between the atoms. Most metals' empty p shells aren't projected on, so their neighbours' counts and shares take in part of that weight.", "The empty d shell of Sr is projected on for the shares, and not for the counts.", "The d shell of Sr is wide enough to take in part of the neighbours' states, so its weight at the Fermi level can be too high.", "The remaining notes are on the crystal's structure and ground state.", "r²SCAN puts the magnetic metals Cr, Fe and Co too low in energy beside many of their compounds, so one that has been made can seem unstable, most of all where that element is among its competing phases.", "r²SCAN can give a metal moments that are too large, or that the real one lacks, and can choose the wrong order."], "caution": "The crystal's structure or ground state is in some doubt; see the notes after the results.", "structure": {"cell": {"a": 5.444, "c": 3.79}, "sites": [["Sr", "1a", 0, 0, 0], ["Co", "3g", 0.5, 0, 0.5], ["Ga", "2c", "1/3", "2/3", 0]], "relaxed_in": "r²SCAN", "starting_structure": "a calculated one from the Alexandria database"}, "values": {"filled_shells": {"Co 3d": {"electrons_per_atom": 7.9, "centre_eV": -1.99, "lower_mark_eV": -3.4, "upper_mark_eV": -0.6}, "Ga 4s": {"electrons_per_atom": 1.3, "centre_eV": -6.78, "lower_mark_eV": -8.8, "upper_mark_eV": -2.7}, "Ga 4p": {"electrons_per_atom": 2.6, "centre_eV": -2.97, "lower_mark_eV": -6.2, "upper_mark_eV": -0.7}}, "states_at_the_fermi_level_per_eV_per_atom": 0.61, "mean_states_per_eV_per_atom_in_ranges_from_the_fermi_level": {"−1.5 to 0 eV": 1.09, "−0.3 to 0 eV": 0.66, "0 to 0.3 eV": 0.35, "0 to 1.5 eV": 0.64}, "shares_at_the_fermi_level_percent": {"Co 3d": 55, "Ga 4p": 18, "Sr 4d": 12, "Ga 4s": 1, "the rest": 13}, "states_at_the_fermi_level_per_eV_per_atom_of_its_element": {"Sr 4d": 0.45, "Co 3d": 0.67, "Ga 4s": 0.025, "Ga 4p": 0.33}}, "ground_state": {"method": "r²SCAN", "program": "our DFT code", "energy_above_hull_meV_per_atom": 235, "magnetic_order": "ferromagnetic", "kind_of_order_is_decided_in_this_method": false}, "notes_on_the_results": {"notes": ["Within 1.5 eV of the Fermi level the density of states, per eV and atom and averaged over about 0.1 eV, is highest (1.74) at −0.60 eV. Within 1.5 eV of the Fermi level it is lowest (0.27) at +0.20 eV.", "The remaining notes are on the crystal's structure and ground state.", "The search of magnetic orders also led to another form, with space group P6/mmm and 16.03 Å³ per atom, which is 5 meV per atom lower, and which the energy above the hull doesn't count.", "The magnetic order is undecided, since the lowest states are too close to rank with confidence."]}, "run_times": {"this_property": ["Our DFT code, r²SCAN single point with density of states, 2 runs (6 atoms, 576 k-points, 3,332-point k-mesh for the density of states, spin-polarised): 67 to 73 s each on 16 vCPUs (Intel Xeon).", "Of these, the runs added for the analysis of the shells (methods run: r²SCAN) used 18 vCPU-minutes.", "Of these, the runs added for the analysis of the Fermi level (methods run: r²SCAN) used 19 vCPU-minutes.", "A calculation may also rest on runs that weren't added for it."]}}